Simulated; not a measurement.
{"formula": "Sc4S", "space_group": "R-3m", "property": "orbital make-up of the electronic states", "method": {"name": "r²SCAN, with Löwdin's projections of the states", "program": "our DFT code", "known_error": "In our tests on 61 crystals, our DFT code and VASP agreed within 0.05 eV on a centre and 1 point on a share nine times in ten, but another choice of orbitals often changes a share by 10 to 60% of itself, and typically moves a centre by 0.1 eV, or by 0.3 for an early metal's d and 0.7 for a metal's p."}, "notes": ["Our DFT code projects the states on free atoms' orbitals, made orthogonal by Löwdin's method, and our own script averages over energy, so counts and shares are approximate.", "A shell's centre is the mean energy of the middle 80% of its filled states, over all its element's atoms, and its marks are the means around their 10% and 90% points. Its count includes its share of the bonds, so a formally empty shell has one too.", "Energies are from the Fermi level, and states are counted down to −17 eV. A shell may have gaps between its marks, so its centre is a mean and needn't be a level. Weight in a distant band can pull a mark far out, and the centre too.", "Densities of states are of both spins, and are converged to about 5%, except beside narrow peaks and in dips. Those at the Fermi level are averaged over about 0.1 eV, so beside a steep edge they take in its tail.", "The rest of the states lies in shells that aren't named, such as most elements' outer s, or in no orbital, as between the atoms. Most metals' empty p shells aren't projected on, so their neighbours' counts and shares take in part of that weight.", "The d shell of Sc is wide enough to take in part of the neighbours' states, so its weight in the filled states and at the Fermi level can be too high.", "The remaining notes are on the crystal's structure and ground state.", "r²SCAN can give a metal moments that are too large, or that the real one lacks, and can choose the wrong order."], "structure": {"cell": {"a": 3.438, "c": 33.465}, "sites": [["Sc", "6c", 0, 0, 0.2056], ["Sc", "6c", 0, 0, 0.381], ["S", "3a", 0, 0, 0]], "relaxed_in": "r²SCAN", "starting_structure": "a calculated one from the Alexandria database"}, "values": {"filled_shells": {"Sc 3d": {"electrons_per_atom": 1.9, "centre_eV": -1.31, "lower_mark_eV": -5.0, "upper_mark_eV": -0.3}, "S 3p": {"electrons_per_atom": 4.7, "centre_eV": -5.4, "lower_mark_eV": -6.7, "upper_mark_eV": -3.9}}, "states_at_the_fermi_level_per_eV_per_atom": 0.71, "mean_states_per_eV_per_atom_in_ranges_from_the_fermi_level": {"−1.5 to 0 eV": 0.88, "−0.3 to 0 eV": 0.47, "0 to 0.3 eV": 1.01, "0 to 1.5 eV": 1.14}, "shares_at_the_fermi_level_percent": {"Sc 3d": 89, "S 3p": 1, "the rest": 10}, "states_at_the_fermi_level_per_eV_per_atom_of_its_element": {"Sc 3d": 0.79, "S 3p": 0.03}}, "ground_state": {"method": "r²SCAN", "program": "our DFT code", "energy_above_hull_meV_per_atom": 63, "magnetic_order": "antiferromagnetic"}, "notes_on_the_results": {"notes": ["Within 1.5 eV of the Fermi level the density of states, per eV and atom and averaged over about 0.1 eV, is highest (1.46) at +1.05 eV. It stays above half of that from +0.03 to +1.33 eV. Within 1.5 eV of the Fermi level it is lowest (0.43) at −0.20 eV."]}, "run_times": {"this_property": ["Our DFT code, r²SCAN single point with density of states (10 atoms, 12×12×12 k-mesh, 22×22×22 k-mesh for the density of states, spin-polarised): 4.8 min on 16 vCPUs (AMD EPYC)."]}}